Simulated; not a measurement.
{"title": "The residual resistivity of Ta2N (anti-CdI2 type) with Ru on sites of Ta, 3.0 for each 100 of all its sites, which is 5% of its Ta sites", "composition, at.%": {"Ta": 63.6, "N": 33.3, "Ru": 3.0}, "the perfect crystal": "Ta2N (anti-CdI2 type), P-3m1 (164)", "series": ["The residual resistivity of Ta2N (anti-CdI2 type) with Ru on sites of Ta", "The residual resistivity of Ta2N (anti-CdI2 type) with defects, about 3 for each 100 of all the crystal's sites", "The residual resistivity of nitrides with Ru on sites of the other element, about 3 for each 100 of all the crystal's sites"], "method": "The Kubo–Greenwood formula, summed by our own script on the levels and velocities of plane-wave PAW DFT in VASP 6.6.1, in r²SCAN, PBEsol and LDA, all on structures that PBEsol relaxed at 520 eV on 2×2×2 k-points. Each method has one self-consistent run on each cell, on 8 other inequivalent k-points, at 400 eV, with a Gaussian smearing of 0.1 eV and the PBE PAW datasets N, Ru and Ta. The runs have no spin, and no moments were tried. A periodic cell conducts perfectly by itself, so each one's conductivity, as a mean over directions, was summed with an added scattering rate η of 0.1 to 0.5 eV (a Lorentzian's half width), and fitted to 1/(ρ + aη) + cη. The result is the cells' mean ρ, and the extrapolation is our own. The atoms are at rest, so it leaves out phonons, as well as grain boundaries, surfaces, spin–orbit coupling and localisation beyond the cell.", "structures found by": "Three supercells of different shapes each had 132 Ta and 66 N sites. In each, 6 random Ta atoms were replaced by Ru. Each cell was shaken and relaxed on the learned potential PET-MAD, and PBEsol then relaxed its atoms and its cell. The disorder is frozen in, and wasn't annealed. We didn't calculate whether the crystal would hold so much, or would hold it in this form, so a real film may instead have other defects, clusters or a second phase.", "our tests": "We compared about 680 of our results with about 3 defects for each 100 sites, in PBEsol, with the dilute limit by another method and program, which they needn't match exactly. In hosts with ample carriers, about 530 defects with no spin gave a median of 0.99 times that limit, with four fifths between 0.78 and 1.22 times, and all between 0.3 and 2.5. Another 70 weak scatterers, whose limit is under 5 µΩ·cm, gave 0.8 to 2.3 times, and 34 that were run with spin 0.2 to 1.9. In semimetals and other hosts with few carriers, 46 gave 0.1 to 3.3 times. That leaves out the cases that we call unresolved and ten whose guests lay in another place, and no larger amount was compared. The functionals share these errors, so their spread is no bound on them.", "lab check": "This method narrowly passed its lab check on crystals. r²SCAN (or PBEsol, for three with moments) was off by a factor of 1.32 on average, where our limit for passing is 1.35, against the measured residual resistivities of 21 crystals with 2 to 26% of vacancies or solutes. It gave 0.6 to 1.3 times the measured value, but 3.5 times for one nitride whose perfect crystal is unstable. It put in the right order all ten pairs that differ only in amount, and whose measured values differ by over 20%. None had interstitials or exchanged atoms, and none was of NiAl, TiN, Ru, Mo, Rh or Ir.", "results": {"r²SCAN": {"the residual resistivity, in µΩ·cm": 56.3, "the same from each cell alone, µΩ·cm": [51.0, 56.4, 61.5], "the same from η of 0.2 to 0.6 eV, µΩ·cm": 58.8, "the same for the perfect crystal, which should give zero, µΩ·cm": 1.1, "states at the Fermi level, per eV and atom": 0.39, "the perfect crystal's states there": 0.37}, "PBEsol": {"the residual resistivity, in µΩ·cm": 56.8, "the same from each cell alone, µΩ·cm": [52.4, 57.2, 60.6], "the same from η of 0.2 to 0.6 eV, µΩ·cm": 59.4, "the same for the perfect crystal, which should give zero, µΩ·cm": 1.0, "states at the Fermi level, per eV and atom": 0.41, "the perfect crystal's states there": 0.37}, "LDA": {"the residual resistivity, in µΩ·cm": 56.7, "the same from each cell alone, µΩ·cm": [52.4, 57.2, 60.5], "the same from η of 0.2 to 0.6 eV, µΩ·cm": 59.3, "the same for the perfect crystal, which should give zero, µΩ·cm": 1.0, "states at the Fermi level, per eV and atom": 0.41, "the perfect crystal's states there": 0.38}}, "the methods' range, as % of their mean": 1, "the resistivity over the number of defects for each 100 of all the sites, µΩ·cm": {"r²SCAN": 19, "PBEsol": 19, "LDA": 19}, "each element's rough share of the states at the Fermi level within the atoms' spheres, in r²SCAN, %": {"Ta": 86, "N": 6, "Ru": 8}, "the relaxed cells, in PBEsol": {"density, g/cm³": 15.5, "the perfect crystal's density, g/cm³": 15.8, "swelling over the perfect crystal with as many sites, % by volume (unsure by 0.5 points or more)": -0.4, "the largest principal strain of any cell against the perfect crystal, at equal volumes, % (unsure by up to 2 points)": 1.1, "rms move of the atoms from their sites, Å": 0.09, "shortest and typical distance from an atom of the first element to the nearest of the second, Å": {"Ru–Ru": [2.76, 3.56], "Ru–N": [2.14, 2.32], "Ru–Ta": [2.47, 2.57], "N–N": [2.94, 3.02], "N–Ta": [2.06, 2.15], "Ta–Ta": [2.86, 2.94]}}, "the first cell": {"vectors, Å": [[6.117, -5.296, 9.719], [9.19, 10.608, -0.006], [-7.663, 7.96, 9.731]], "atoms, Å": [["N", 1.53, 18.54, 9.74], ["N", -1.54, 2.65, 4.86], ["N", -1.55, 2.68, 9.73], ["N", -1.51, 2.68, 14.58], ["N", -3.07, 5.27, 9.64], ["N", -3.07, 5.29, 14.61], ["N", -4.64, 7.95, 9.67], ["N", 4.59, -2.65, 9.72], ["N", 3.03, 0.01, 4.88], ["N", 3.06, 0.01, 9.72], ["N", 3.06, 0.03, 14.57], ["N", 1.52, 2.66, 4.87], ["N", 1.5, 2.67, 9.72], ["N", 1.53, 2.62, 14.48], ["N", 0.0, 5.33, 4.87], ["N", -0.03, 5.33, 9.71], ["N", 0.01, 5.32, 14.52], ["N", -1.46, 7.99, 9.63], ["N", -1.49, 7.97, 14.63], ["N", -3.05, 10.57, 9.73], ["N", 7.66, -2.65, 9.75], ["N", 6.13, 0.01, 9.73], ["N", 4.6, 2.69, 4.88], ["N", 4.59, 2.67, 9.72], ["N", 4.57, 2.7, 14.57], ["N", 3.07, 5.33, 4.87], ["N", 3.04, 5.33, 9.72], ["N", 3.11, 5.35, 14.46], ["N", 1.54, 7.99, 4.85], ["N", 1.48, 7.97, 9.73], ["N", 1.54, 7.96, 14.56], ["N", -0.01, 10.61, 9.72], ["N", -1.54, 13.28, 9.69], ["N", 9.19, 0.02, 9.74], ["N", 7.66, 2.65, 4.87], ["N", 7.66, 2.66, 9.72], ["N", 6.08, 5.29, 4.94], ["N", 6.11, 5.31, 9.72], ["N", 6.1, 5.32, 14.57], ["N", 4.6, 7.91, 4.78], ["N", 4.56, 7.95, 9.72], ["N", 4.62, 8.0, 14.5], ["N", 3.03, 10.64, 4.77], ["N", 3.01, 10.64, 9.72], ["N", 3.05, 10.61, 14.57], ["N", 1.58, 13.31, 9.66], ["N", 0.02, 15.91, 9.72], ["N", 10.72, 2.64, 9.71], ["N", 9.23, 5.28, 4.93], ["N", 9.18, 5.31, 9.72], ["N", 7.63, 7.92, 4.83], ["N", 7.67, 7.96, 9.71], ["N", 7.65, 7.96, 14.58], ["N", 6.16, 10.61, 4.76], ["N", 6.13, 10.64, 9.72], ["N", 6.11, 10.62, 14.59], ["N", 4.6, 13.24, 4.84], ["N", 4.59, 13.31, 9.72], ["N", 4.58, 13.27, 14.59], ["N", 3.07, 15.92, 9.71], ["N", 12.25, 5.3, 9.71], ["N", 10.69, 7.94, 4.88], ["N", 10.71, 7.95, 9.7], ["N", 9.16, 10.6, 4.86], ["N", 9.19, 10.62, 9.71], ["N", 9.19, 10.62, 14.57], ["Ru", -3.11, 6.99, 11.52], ["Ru", 1.48, 4.41, 16.38], ["Ru", 3.0, 6.71, 16.25], ["Ru", -0.1, 12.0, 11.36], ["Ru", 7.69, 6.48, 3.14], ["Ru", 4.56, 9.75, 6.64], ["Ta", 0.01, 1.76, 1.24], ["Ta", 1.52, 0.89, 3.62], ["Ta", -1.54, 4.42, 6.08], ["Ta", -0.03, 3.55, 8.47], ["Ta", -1.59, 4.49, 10.96], ["Ta", 0.03, 3.57, 13.33], ["Ta", -1.48, 4.44, 15.81], ["Ta", -0.04, 3.58, 18.2], ["Ta", -1.57, 6.24, 13.36], ["Ta", 4.6, -0.88, 6.08], ["Ta", 6.12, -1.75, 8.48], ["Ta", -4.57, 9.64, 10.97], ["Ta", 4.6, 0.91, 3.67], ["Ta", 4.59, -0.88, 10.96], ["Ta", 0.0, 3.56, 3.62], ["Ta", 3.05, 1.76, 6.11], ["Ta", 4.6, 0.9, 8.48], ["Ta", 3.05, 1.77, 10.95], ["Ta", 4.59, 0.91, 13.34], ["Ta", 3.01, 1.83, 15.78], ["Ta", -1.56, 6.2, 8.46], ["Ta", 1.52, 4.45, 6.1], ["Ta", 3.04, 3.55, 8.5], ["Ta", 1.5, 4.44, 10.95], ["Ta", 3.03, 3.55, 13.31], ["Ta", -3.08, 8.8, 8.52], ["Ta", -0.01, 7.11, 6.09], ["Ta", 1.5, 6.2, 8.47], ["Ta", -0.07, 7.09, 10.96], ["Ta", 1.56, 6.19, 13.35], ["Ta", 0.07, 7.02, 15.82], ["Ta", 1.55, 6.2, 18.25], ["Ta", -1.57, 9.65, 10.96], ["Ta", -0.02, 8.86, 13.34], ["Ta", 6.13, 1.76, 6.11], ["Ta", 7.65, 0.9, 8.47], ["Ta", 4.63, 4.41, 1.22], ["Ta", 6.16, 3.61, 3.63], ["Ta", 7.66, -0.9, 10.97], ["Ta", 3.06, 3.55, 3.63], ["Ta", 6.12, 1.77, 10.96], ["Ta", 1.55, 6.21, 3.63], ["Ta", 4.54, 4.4, 6.15], ["Ta", 6.12, 3.55, 8.48], ["Ta", 4.57, 4.44, 10.96], ["Ta", 6.11, 3.57, 13.34], ["Ta", 4.5, 4.5, 15.79], ["Ta", 0.03, 8.85, 8.4], ["Ta", 3.1, 7.13, 6.08], ["Ta", 4.58, 6.2, 8.48], ["Ta", 3.02, 7.09, 10.95], ["Ta", 4.61, 6.26, 13.29], ["Ta", -1.53, 11.54, 8.5], ["Ta", 1.57, 9.76, 6.07], ["Ta", 3.06, 8.88, 8.49], ["Ta", 1.5, 9.76, 10.97], ["Ta", 3.06, 8.84, 13.34], ["Ta", 1.54, 9.68, 15.8], ["Ta", 3.02, 8.86, 18.15], ["Ta", 1.5, 11.58, 13.35], ["Ta", 6.15, 7.0, 1.22], ["Ta", 9.18, 1.76, 10.96], ["Ta", 4.64, 6.14, 3.6], ["Ta", 7.64, 4.44, 6.08], ["Ta", 9.19, 3.54, 8.47], ["Ta", 7.64, 4.42, 10.95], ["Ta", 3.09, 8.86, 3.61], ["Ta", 6.09, 7.11, 6.09], ["Ta", 7.66, 6.18, 8.49], ["Ta", 6.11, 7.1, 10.93], ["Ta", 7.61, 6.23, 13.3], ["Ta", 6.06, 7.1, 15.78], ["Ta", 1.52, 11.54, 8.46], ["Ta", 6.11, 8.86, 8.49], ["Ta", 4.57, 9.74, 10.94], ["Ta", 6.17, 8.91, 13.29], ["Ta", 4.57, 9.67, 15.8], ["Ta", 0.01, 14.14, 8.47], ["Ta", 3.07, 12.32, 6.08], ["Ta", 4.58, 11.5, 8.5], ["Ta", 3.02, 12.42, 10.94], ["Ta", 4.59, 11.5, 13.33], ["Ta", 3.09, 12.35, 15.87], ["Ta", 12.26, 3.53, 8.48], ["Ta", 1.51, 14.97, 10.96], ["Ta", 3.02, 14.14, 13.37], ["Ta", 7.67, 9.72, 1.23], ["Ta", 9.17, 8.83, 3.64], ["Ta", 10.71, 4.41, 10.92], ["Ta", 6.11, 8.82, 3.62], ["Ta", 9.15, 7.05, 6.09], ["Ta", 10.72, 6.19, 8.47], ["Ta", 9.18, 7.07, 10.95], ["Ta", 4.6, 11.46, 3.6], ["Ta", 7.57, 9.75, 6.1], ["Ta", 9.19, 8.85, 8.46], ["Ta", 7.65, 9.74, 10.94], ["Ta", 9.19, 8.84, 13.33], ["Ta", 7.67, 9.72, 15.8], ["Ta", 3.11, 14.2, 8.42], ["Ta", 6.1, 12.31, 6.07], ["Ta", 7.65, 11.5, 8.47], ["Ta", 6.1, 12.39, 10.97], ["Ta", 7.67, 11.52, 13.34], ["Ta", 6.13, 12.38, 15.81], ["Ta", 7.66, 11.5, 18.19], ["Ta", 4.61, 15.02, 6.07], ["Ta", -3.06, 3.52, 8.43], ["Ta", 4.63, 15.08, 10.95], ["Ta", 6.12, 14.16, 13.35], ["Ta", 12.24, 7.07, 6.1], ["Ta", 13.77, 6.19, 8.48], ["Ta", -6.08, 7.05, 10.97], ["Ta", -4.61, 6.21, 13.39], ["Ta", 12.25, 7.07, 10.94], ["Ta", 7.69, 11.52, 3.57], ["Ta", 1.5, -0.89, 6.1], ["Ta", 3.07, -1.76, 8.47], ["Ta", 10.71, 9.72, 10.94], ["Ta", 3.06, -1.77, 13.34], ["Ta", -0.01, 1.77, 6.1], ["Ta", 1.53, 0.9, 8.48], ["Ta", -0.02, 1.79, 10.95], ["Ta", 1.53, 0.84, 13.28], ["Ta", 0.03, 1.81, 15.8], ["Ta", -4.58, 6.21, 8.47]]}, "run_times": ["relaxations with the learned potential PET-MAD, and not DFT, 4 runs (198 atoms): 35 to 82 s each on 4 vCPUs (AMD EPYC, Intel Xeon).", "PBEsol relaxation, in VASP, 7 runs (198 atoms): 884 to 6,117 s each on 32 vCPUs (AMD EPYC).", "r²SCAN single point with optical matrix elements, in VASP, 6 runs (198 atoms): 1,182 to 2,448 s each on 32 vCPUs (AMD EPYC, Intel Xeon).", "PBEsol single point with optical matrix elements, in VASP, 6 runs (198 atoms): 949 to 2,154 s each on 32 vCPUs (AMD EPYC, Intel Xeon).", "LDA single point with optical matrix elements, in VASP, 6 runs (198 atoms): 1,019 to 1,967 s each on 32 vCPUs (AMD EPYC)."]}